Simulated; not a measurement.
{"title": "The residual resistivity of amorphous Ru36Ta24C40", "composition, at.%": {"Ru": 35.7, "Ta": 24.3, "C": 40.0}, "series": ["The residual resistivity of amorphous Ru–Ta–C with Ru:Ta about 3:2", "The residual resistivity of amorphous Ru–Ta–C with about 40 at.% C"], "method": "The Kubo–Greenwood formula, summed by our own script on the levels and velocities of plane-wave PAW DFT in VASP 6.6.1, in r²SCAN, PBEsol and LDA, all on structures that PBEsol relaxed at 520 eV on 2×2×2 k-points. Each method has one self-consistent run on each cell, on 8 other inequivalent k-points, at 400 eV, with a Gaussian smearing of 0.1 eV and the PBE PAW datasets C, Ru and Ta. The runs have no spin, and no moments were tried. A periodic cell conducts perfectly by itself, so each one's conductivity, as a mean over directions, was summed with an added scattering rate η of 0.1 to 0.5 eV (a Lorentzian's half width), and fitted to 1/(ρ + aη) + cη. The result is the cells' mean ρ, and the extrapolation is our own. The atoms are at rest, so it leaves out phonons, as well as grain boundaries, surfaces, spin–orbit coupling and localisation beyond the cell.", "structures found by": "Three glasses of 140 atoms in a cube were quenched on the learned potential PET-MAD-XS, which has no spin, with every mass set to 40 u. Each random packing was held at 4200 K for 4 ps, cooled to 1260 K at a fixed volume, in 20 ps, and then further at zero pressure. The learned potential PET-MAD relaxed its atoms, and PBEsol then relaxed those and its volume. That is a far faster quench than any real one, and a deposited film may be less dense, differently ordered, partly crystalline or of several phases.", "our tests": "We haven't tested the size of the glass's cell, or the speed of its quench.", "lab check": "This method missed its lab check on glasses. r²SCAN (or PBEsol, for one with moments) was off by a factor of 1.5 on average, where our limit for passing is 1.35, against the measured resistivities of 14 amorphous alloys of transition metals with Si, Al or N. It was too low for 12 of them, and sevenfold too low for the richest in Si. It also put two of Ti with Si in the wrong order, among three pairs that differ only in composition. All were of two elements, only one had N, and none had Cu, Ru, Rh, Ir, B, C, O or two transition metals.", "results": {"r²SCAN": {"the residual resistivity, in µΩ·cm": 217, "the same from each cell alone, µΩ·cm": [204, 232, 216], "the same from η of 0.2 to 0.6 eV, µΩ·cm": 213, "states at the Fermi level, per eV and atom": 0.44}, "PBEsol": {"the residual resistivity, in µΩ·cm": 207, "the same from each cell alone, µΩ·cm": [194, 218, 207], "the same from η of 0.2 to 0.6 eV, µΩ·cm": 202, "states at the Fermi level, per eV and atom": 0.48}, "LDA": {"the residual resistivity, in µΩ·cm": 205, "the same from each cell alone, µΩ·cm": [192, 216, 206], "the same from η of 0.2 to 0.6 eV, µΩ·cm": 201, "states at the Fermi level, per eV and atom": 0.48}}, "the methods' range, as % of their mean": 6, "each element's rough share of the states at the Fermi level within the atoms' spheres, in r²SCAN, %": {"Ru": 66, "Ta": 26, "C": 8}, "the relaxed cells, in PBEsol": {"density, g/cm³": 12.0, "shortest and typical distance from an atom of the first element to the nearest of the second, Å": {"Ta–Ta": [2.79, 3.02], "Ta–Ru": [2.44, 2.69], "Ta–C": [2.05, 2.14], "Ru–Ru": [2.53, 2.66], "Ru–C": [1.91, 2.01], "C–C": [1.38, 2.76]}}, "the first cell": {"vectors, Å": [[11.78, 0.0, 0.0], [0.0, 11.78, 0.0], [0.0, 0.0, 11.78]], "atoms, Å": [["C", 9.35, 1.4, 9.28], ["C", 2.22, 6.2, 5.66], ["C", 10.77, 6.71, 9.98], ["C", 6.4, 1.02, 10.99], ["C", 9.47, 6.67, 4.23], ["C", 1.21, 6.14, 4.68], ["C", 3.75, 2.71, 0.24], ["C", 6.15, 10.5, 2.7], ["C", 7.44, 4.46, 0.05], ["C", 2.2, 4.31, 2.36], ["C", 0.64, 4.63, 7.3], ["C", 10.95, 10.88, 7.6], ["C", 4.27, 1.94, 1.45], ["C", 5.71, 7.31, 6.65], ["C", 11.23, 4.0, 0.73], ["C", 8.25, 5.35, 2.51], ["C", 2.72, 0.19, 10.17], ["C", 4.09, 3.51, 4.62], ["C", 8.4, 7.55, 0.32], ["C", 4.43, 7.51, 7.38], ["C", 0.52, 8.18, 6.66], ["C", 1.22, 2.71, 6.1], ["C", 0.19, 6.8, 1.77], ["C", 5.13, 1.46, 8.7], ["C", 1.76, 10.61, 1.01], ["C", 8.86, 2.23, 1.66], ["C", 2.15, 8.93, 10.0], ["C", 0.35, 10.86, 8.47], ["C", 8.16, 5.95, 9.05], ["C", 8.78, 0.51, 5.91], ["C", 0.9, 2.7, 10.06], ["C", 4.63, 10.78, 0.51], ["C", 0.34, 6.31, 9.69], ["C", 8.05, 7.13, 4.65], ["C", 3.73, 3.9, 9.08], ["C", 4.38, 3.54, 6.05], ["C", 4.56, 9.64, 4.66], ["C", 2.87, 8.3, 1.99], ["C", 8.34, 9.72, 7.24], ["C", 7.7, 3.42, 6.59], ["C", 8.01, 10.87, 0.84], ["C", 0.74, 11.42, 4.86], ["C", 9.63, 6.97, 7.06], ["C", 2.88, 0.41, 7.08], ["C", 4.82, 6.73, 4.04], ["C", 2.02, 9.67, 3.65], ["C", 9.95, 2.6, 8.63], ["C", 9.76, 1.54, 10.65], ["C", 10.24, 2.72, 4.26], ["C", 10.06, 9.15, 2.29], ["C", 4.9, 10.32, 8.3], ["C", 10.81, 11.11, 11.35], ["C", 4.6, 5.65, 1.06], ["C", 8.58, 9.47, 9.84], ["C", 0.91, 1.62, 2.17], ["C", 6.9, 1.93, 4.15], ["Ru", 0.55, 9.31, 4.95], ["Ru", 1.71, 11.48, 2.94], ["Ru", 6.37, 4.99, 10.2], ["Ru", 10.3, 9.06, 6.86], ["Ru", 7.53, 3.34, 2.72], ["Ru", 7.83, 10.58, 5.53], ["Ru", 6.31, 3.8, 5.14], ["Ru", 10.72, 3.4, 10.5], ["Ru", 7.06, 1.47, 6.2], ["Ru", 10.54, 11.39, 5.56], ["Ru", 9.38, 0.5, 0.64], ["Ru", 7.08, 1.29, 9.02], ["Ru", 9.69, 4.63, 3.66], ["Ru", 5.17, 9.35, 6.51], ["Ru", 1.48, 4.55, 9.64], ["Ru", 6.85, 9.83, 8.52], ["Ru", 1.38, 6.39, 7.57], ["Ru", 2.07, 7.01, 10.53], ["Ru", 2.65, 2.39, 2.8], ["Ru", 2.01, 4.11, 4.65], ["Ru", 7.74, 7.97, 6.55], ["Ru", 5.11, 2.6, 10.37], ["Ru", 0.31, 0.27, 0.83], ["Ru", 4.87, 0.19, 7.16], ["Ru", 8.25, 3.91, 8.53], ["Ru", 11.65, 5.81, 11.77], ["Ru", 9.41, 7.69, 8.9], ["Ru", 10.42, 10.28, 9.6], ["Ru", 8.92, 11.63, 7.84], ["Ru", 9.28, 4.27, 1.04], ["Ru", 0.23, 2.74, 8.05], ["Ru", 4.23, 8.63, 9.09], ["Ru", 10.85, 2.54, 2.21], ["Ru", 2.6, 3.94, 7.24], ["Ru", 11.16, 6.8, 5.56], ["Ru", 6.61, 5.93, 3.72], ["Ru", 8.98, 5.89, 10.83], ["Ru", 4.82, 7.11, 11.21], ["Ru", 4.12, 5.84, 8.76], ["Ru", 6.59, 6.01, 7.88], ["Ru", 0.55, 9.66, 11.37], ["Ru", 8.19, 10.31, 2.73], ["Ru", 10.8, 10.87, 3.07], ["Ru", 4.79, 7.44, 2.16], ["Ru", 11.3, 4.09, 5.75], ["Ru", 3.15, 1.85, 5.62], ["Ru", 5.17, 2.35, 3.3], ["Ru", 7.58, 10.93, 10.72], ["Ru", 4.03, 4.96, 3.09], ["Ru", 2.64, 8.51, 6.82], ["Ta", 5.59, 3.44, 7.79], ["Ta", 0.59, 8.86, 2.02], ["Ta", 6.93, 6.23, 1.05], ["Ta", 5.56, 3.71, 1.08], ["Ta", 10.54, 5.26, 8.26], ["Ta", 6.41, 8.69, 4.02], ["Ta", 1.33, 3.1, 0.44], ["Ta", 4.01, 10.1, 2.63], ["Ta", 6.04, 0.43, 1.28], ["Ta", 9.82, 7.01, 1.98], ["Ta", 9.46, 9.39, 0.21], ["Ta", 2.9, 10.79, 5.4], ["Ta", 7.88, 2.49, 11.26], ["Ta", 0.62, 0.62, 10.15], ["Ta", 2.32, 6.38, 1.31], ["Ta", 0.42, 1.72, 4.31], ["Ta", 7.1, 7.84, 10.24], ["Ta", 4.91, 11.48, 10.16], ["Ta", 4.35, 5.79, 5.87], ["Ta", 0.77, 0.57, 6.91], ["Ta", 3.23, 9.17, 0.06], ["Ta", 8.63, 5.36, 5.95], ["Ta", 6.24, 9.35, 0.87], ["Ta", 3.01, 1.8, 8.76], ["Ta", 3.05, 0.49, 0.54], ["Ta", 0.38, 8.47, 8.85], ["Ta", 5.71, 11.73, 4.47], ["Ta", 9.59, 8.81, 4.36], ["Ta", 2.91, 7.77, 4.13], ["Ta", 8.87, 1.07, 3.77], ["Ta", 9.65, 2.43, 6.47], ["Ta", 3.62, 4.71, 11.12], ["Ta", 0.26, 5.08, 2.96], ["Ta", 2.49, 10.57, 8.55]]}, "notes_on_the_results": {"doubts": ["Up to 17 of a cell's light atoms ended within 1.6 Å of another, and so are bonded to each other."]}, "run_times": ["melting and quenching, on the learned potential PET-MAD-XS, 3 runs (140 atoms): 1,273 to 1,341 s each on 4 vCPUs (AMD EPYC).", "relaxations with the learned potential PET-MAD, and not DFT, 3 runs (140 atoms): 45 to 48 s each on 4 vCPUs (AMD EPYC).", "PBEsol relaxation, in VASP, 8 runs (140 atoms): 755 to 2,426 s each on 32 vCPUs (AMD EPYC, Intel Xeon).", "r²SCAN single point with optical matrix elements, in VASP, 3 runs (140 atoms): 652 to 1,123 s each on 32 vCPUs (AMD EPYC, Intel Xeon).", "PBEsol single point with optical matrix elements, in VASP, 3 runs (140 atoms): 603 to 768 s each on 32 vCPUs (AMD EPYC).", "LDA single point with optical matrix elements, in VASP, 3 runs (140 atoms): 787 to 991 s each on 32 vCPUs (AMD EPYC)."]}